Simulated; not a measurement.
{"formula": "Ru2VSi", "space_group": "Fm-3m", "property": "relaxed structure and ground state", "method": {"name": "AM05", "program": "VASP 6.6.1", "in_general": "The crystal is relaxed with density functional theory in VASP, a plane-wave PAW code, using AM05, a GGA functional, with spin. DFT starts from a learned potential's guess (PET-MAD or PET-OMat) where that lies near the starting structure, and from the starting structure too where the guess goes far. A few collinear magnetic orders are tried wherever a moment survives, and the relaxation keeps the starting symmetry unless such an order lowers it. All this is at 0 K, for perfectly ordered crystals, without zero-point energy, spin–orbit coupling, a Hubbard U or long-range dispersion forces. VASP gives the energies, forces and stresses, and our own optimiser moves the atoms and the cell, with the stress corrected for the finite cutoff."}, "structure": {"cell": {"a": 5.86}, "sites": [["Ru", "8c", 0.25, 0.25, 0.25], ["V", "4a", 0, 0, 0], ["Si", "4b", 0.5, 0.5, 0.5]], "relaxed_in": "AM05", "starting_structure": "a calculated one from the Materials Project", "before_relaxation": {"space_group": "Fm-3m", "cell": {"a": 5.907}, "sites": [["Ru", "8c", 0.25, 0.25, 0.25], ["V", "4a", 0, 0, 0], ["Si", "4b", 0.5, 0.5, 0.5]]}}, "values": {"volume_Å3_per_atom": 12.58, "density_g_per_cm3": 9.28, "formation_energy_eV_per_atom": -0.612, "band_gap_eV": 0.0, "magnetic_order": "antiferromagnetic", "net_spin_moment_μB_per_formula_unit": 0.0, "largest_atomic_spin_moment_μB": 0.67}, "notes_on_the_results": {"notes": ["Relaxed Ru₂VSi: space group Fm-3m, 4 atoms in the primitive cell, 12.58 Å³ per atom, 9.28 g/cm³", "Neighbours: Ru has 4 V at 2.54 Å, 4 Si at 2.54 Å and 6 Ru at 2.93 Å. V has 8 Ru at 2.54 Å and 6 Si at 2.93 Å. Si has 8 Ru at 2.54 Å and 6 V at 2.93 Å.", "Formation energy: −0.612 eV per atom, from hcp Ru (space group P6_3/mmc), bcc V (space group Im-3m) and Si (space group Fd-3m).", "Magnetism: antiferromagnetic, with no net moment. Spins are opposed in 2/3 of the V–V pairs at 4.14 Å and in none at 5.86 Å. The spins form alternating (100) layers, 2.9 Å apart. The moments within atomic spheres, whose radii are about 0.4 of each atom's shortest bond and so grow with it, are V ±0.67 μB.", "This is the lowest state found from five collinear starts. On the structure relaxed from parallel spins, rougher runs with fewer k-points give the states these energies in meV per V, by the share of V–V pairs that are opposed: this order (2/3 at 4.14 Å and none at 5.86 Å), −11.8; half at 4.14 Å and all at 5.86 Å, −3.4; 2/3 at 4.14 Å and 1/3 at 5.86 Å, −0.3; parallel (0.5 μB on V), 0. With each relaxed and with the full k-points, this state lies 9.7 meV per V below parallel spins. The list leaves out the state without moments, which lies at +13.9.", "Band gap (AM05): none, so it is a metal. The density of states at the Fermi level, averaged over about 0.1 eV, is 0.61 per eV per atom."]}, "run_times": {"this_calculation": ["The learned potential PET-OMat, first guess at the structure, which DFT may not use (4 atoms): 7 s on 4 vCPUs (Intel Xeon).", "VASP, AM05 single point, 7 runs: from 10 s (4 atoms, 8×8×8 k-mesh, light settings) to 4.3 min (8 atoms, 1,372 k-points, spin-polarised) on 16 vCPUs, summing to 9.1 min.", "VASP, AM05 single point (16 atoms, 128 k-points, spin-polarised, light settings): 2.0 min on 32 vCPUs (Intel Xeon).", "The learned potential PET-OMat, finite-difference Hessian to precondition DFT's relaxation, 3 runs: from 9 s (4 atoms) to 15 s (8 atoms) on 4 vCPUs (Intel Xeon), summing to 37 s.", "VASP, AM05 relaxation, 4 runs (spin-polarised): from 54 s (4 atoms, 7×7×7 k-mesh, 3 steps) to 9.6 min (8 atoms, 1,372 k-points, 4 steps) on 16 vCPUs (Intel Xeon), summing to 14 min.", "VASP, AM05 single point with band energies (8 atoms, 1,372 k-points, bands at 123 k-points, spin-polarised): 5.5 min on 16 vCPUs (Intel Xeon).", "Together these used 8.7 vCPU-hours."]}}